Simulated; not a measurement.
{"property": "adsorption energy", "adsorbate": "SiMe4", "adsorbate_name": "tetramethylsilane", "adsorbate_formula": "C4H12Si", "surface": "bare Cu(111)", "series": ["Adsorption of trimethylsilyl compounds, Me3SiX, on bare Cu(111), changing the group X", "Adsorption of the methylchlorosilanes on bare Cu(111), changing the number of Cl", "Adsorption of the methylsilanes on bare Cu(111), changing the number of methyl groups", "Adsorption of the methoxysilanes on bare Cu(111), changing the number of methoxy groups", "Adsorption of the compounds SiX4 on bare Cu(111), changing the ligands", "Adsorption of the compounds MMe4 on bare Cu(111), changing the central atom M", "Adsorption of SiMe4 on the close-packed faces of bare metals, changing the metal", "Adsorption of SiMe4 on the metals, nitrides and oxides that meet in selective deposition, changing the surface"], "definition": "The energy of the slab with one adsorbate, less those of the relaxed clean slab and the free adsorbate, so that a negative one means binding. It has no zero-point, thermal or spin–orbit term.", "method": "Plane-wave PAW DFT, with a dipole correction and Gaussian smearing of 0.2 eV, extrapolated to none. r²SCAN+rVV10 relaxed the slabs at a cutoff of 570 eV with a shifted 2×2 mesh, and their energies are single points with a shifted 4×4 mesh. rev-vdW-DF2 and vdW-DF2 each relaxed the lowest structure and its references again, with no search of its own (so a looser form may be lower in it) and with the slab scaled to its own lattice, at 510 eV (570 for vdW-DF2). The free adsorbate is in a box, at Γ with 0.01 eV of smearing, relaxed from a conformer that the learned potential OrbMol chose. The DFT code's cutoffs are the middle of a smooth edge, and its single points have its search for lower electronic states. The slab's runs have no spin.", "slab": "The slab was cut from the bulk crystal, with 4 atomic layers. The lowest 2 are held at the bulk's places. Its cell has 64 Cu, and one adsorbate on one side, which is 1.14 per nm².", "search": "The learned potential PET-MAD with D3 and another learned potential proposed poses from 240 starts and 48 further moves. DFT took a few steps in 10 trials, and went on to relax 4. The search was for the whole molecule, and didn't look for its reactions, whose products may lie much lower. Starts were put in contact, so a barrier may lie between the gas and a structure here.", "known_errors": "Against 16 measured energies of NH₃ and small organic molecules on Cu, Ag, Au and Pt, r²SCAN+rVV10 failed our check. It missed them by 0.22 eV on average (31% of their mean), always binding too strongly, and changes between like cases by 0.22 eV (42%). The other methods' errors in the energies were 11% in rev-vdW-DF2, 34% in vdW-DF2 and 55% in RPBE (4 cases). None of those adsorbates had Si. Against the RPA on its own structures, on Cu, Ru, Mo and TiN, r²SCAN+rVV10 bound molecules more strongly by 0.42 eV on average (44%, in 38 cases), and atoms and radicals by 0.45 eV (12%, in 17). rev-vdW-DF2 did so by 21% and 13%. In 70 random cases, two searches that were at least as thorough as this one differed by over 0.05 eV in five (by up to 1.2 eV, or about 50%), and in a sixth only one of them found a minimum with the molecule whole. So a lower structure is missed in a few per cent or more. In 25 cases, 1.3 to 2 times the area moved the energy by 0.02 eV on average (1%), and 0.19 at most. On ten metallic faces two more held layers moved CO's and O's energies by 0.06 eV on average (2%), and by 0.13 at most.", "adsorption_energy_eV": {"r²SCAN+rVV10": -0.47, "rev-vdW-DF2": -0.37, "vdW-DF2": -0.35}, "agreement": "The 3 functionals agree on the sign. They span 0.12 eV, or 26% of r²SCAN+rVV10's value.", "in_r²SCAN+rVV10": {"geometry": {"about": "A bond here is a distance within 0.4 Å of the sum of two covalent radii, or 0.3 Å with H.", "binding": "No atom of it is within bonding distance of the surface, and it has no ordinary hydrogen bond.", "pair_that_comes_nearest_to_a_bond_ang": {"adsorbate H to surface Cu": 2.37}, "height_of_its_lowest_C_over_the_outermost_Cu_ang": 3.46, "largest_move_in_the_slab_but_for_H_ang": {"Cu": 0.01}, "shortest_distance_to_its_periodic_images_ang": 5.17}, "parts_of_the_energy_eV": {"straining_the_slab": 0.0, "straining_the_adsorbate": 0.01, "between_its_periodic_images_without_the_slab": -0.01, "joining_the_two_in_those_shapes": -0.47}, "rVV10's_term_within_the_whole_eV": -0.35, "bader_charges_e": {"net_on_the_adsorbate's_atoms": -0.04}, "dipole_of_the_free_adsorbate_debye": 0.0, "work_function_clean_and_covered_eV": [4.93, 4.49], "d_band_centre_of_the_clean_site_from_the_fermi_level_eV": {"Cu": -2.6}, "structure": {"about": "In Å, from the slab's nearest atom, with z along the outward normal.", "cell_ang": [[10.07, 0.0, 0.0], [-5.035, 8.721, 0.0], [0.0, 0.0, 27.0]], "adsorbate": ["Si 0.06 1.52 4.10", "C 0.07 1.51 5.97", "H -0.81 1.00 6.37", "H 0.07 2.53 6.37", "H 0.95 1.00 6.36", "C -1.47 2.39 3.48", "H -1.52 3.43 3.80", "H -1.48 2.40 2.38", "H -2.39 1.90 3.80", "C 1.58 2.41 3.46", "H 1.61 3.45 3.79", "H 1.58 2.42 2.36", "H 2.51 1.92 3.78", "C 0.07 -0.24 3.46", "H -0.81 -0.80 3.79", "H 0.96 -0.80 3.78", "H 0.06 -0.25 2.36"], "nearest_atoms_of_the_slab": ["Cu 0.00 0.00 0.00", "Cu -1.26 2.18 0.00", "Cu 1.26 2.18 0.00", "Cu 2.52 4.37 0.00", "Cu 3.78 2.18 0.00", "Cu -2.52 4.37 0.00", "Cu 1.26 -2.18 0.00", "Cu -3.78 2.18 0.00", "Cu -1.26 -2.18 0.00", "Cu 2.52 0.00 0.00", "Cu 0.00 4.37 0.00", "Cu -2.52 0.00 0.00"]}}, "as_the_other_functionals_relaxed_it": {"rev-vdW-DF2": {"lattice_longer_by_percent": 1.3, "distance_from_its_H_to_Cu_ang": 2.47}, "vdW-DF2": {"lattice_longer_by_percent": 5.4, "distance_from_its_H_to_Cu_ang": 2.71}}, "orbital_levels_from_the_vacuum_eV": {"about": "An empty level within 1.2 eV of the vacuum is left out.", "r²SCAN+rVV10": {"free_adsorbate": {"highest_filled": -7.26}}}, "runs_below": "They are those on the slab with its adsorbate, and any that ran out of memory. The references' had like inputs, and are left out with their warnings. The first steps were stopped after six on purpose, which the DFT code can call a failure.", "run_times": ["relaxations with a learned potential, and not DFT (81 atoms): 15 s on one shared H100.", "search for poses with the learned potential PET-MAD-S 1.6.0 and D3 (81 atoms): 1,509 s on 16 vCPUs (AMD EPYC).", "r²SCAN+rVV10 first steps from several poses in the DFT code, 3 runs (81 atoms): 505 to 1,204 s each on 8 vCPUs (AMD EPYC).", "r²SCAN+rVV10 relaxation, 4 runs (81 atoms): 95 to 102 s each on 8 vCPUs (AMD EPYC).", "r²SCAN+rVV10 single point, 4 runs (81 atoms): 291 to 445 s each on 16 vCPUs (AMD EPYC).", "rev-vdW-DF2 relaxation (81 atoms): 243 s on 8 vCPUs (AMD EPYC).", "rev-vdW-DF2 single point (81 atoms): 107 s on 16 vCPUs (Intel Xeon).", "vdW-DF2 relaxation (81 atoms): 285 s on 8 vCPUs (AMD EPYC).", "vdW-DF2 single point (81 atoms): 301 s on 16 vCPUs (Intel Xeon)."]}